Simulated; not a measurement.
{"formula": "YMn2Ge2", "space_group": "I4/mmm", "property": "Raman spectrum", "method": {"name": "harmonic modes at Γ, from force constants by displacements in r²SCAN", "program": "The DFT code, with our own scripts for the modes and their symmetries", "known_error": "In our tests on 8 metals, half of 23 measured Raman lines were met within 2.1%, but three were 13 to 15% off."}, "notes": ["Only a few kinds of bond are examined in naming a mode's motion, so it may also stretch others.", "The lines' areas aren't calculated.", "Scattering by magnons is left out.", "The k-points can move a metal's low modes far: in our tests a denser mesh raised one by half in one metal, and made a large imaginary one real in another.", "The remaining notes are on the crystal's structure and ground state.", "r²SCAN can give a metal moments that are too large, or that the real one lacks, and can choose the wrong order.", "r²SCAN's large moments on Mn made several metals' volumes over 5% too large in our tests."], "caution": "Some of these results are doubtful; see the notes after them.", "values": {"lines_allowed_by_symmetry": 4, "strongest_line_cm-1": null, "strongest_line_percent_of_area": null, "strongest_line_efficiency_1e-9_per_cm_per_sr": null, "total_efficiency_1e-9_per_cm_per_sr": null, "lines": [{"frequency_cm-1": 95, "symmetry": "Eg", "kinetic_energy_and_motion": "Ge 63%, Mn 37%"}, {"frequency_cm-1": 189, "symmetry": "B1g", "kinetic_energy_and_motion": "Mn 100%"}, {"frequency_cm-1": 236, "symmetry": "A1g", "kinetic_energy_and_motion": "Ge 100%; stretches Ge–Ge"}, {"frequency_cm-1": 249, "symmetry": "Eg", "kinetic_energy_and_motion": "Mn 63%, Ge 37%; stretches Mn–Ge"}], "optical_modes_by_where_symmetry_allows_them": {"Raman": "A1g + B1g + 2Eg", "infrared": "2A2u + 2Eu"}}, "structure": {"cell": {"a": 4.079, "c": 10.883}, "sites": [["Y", "2a", 0, 0, 0], ["Mn", "4d", 0, 0.5, 0.25], ["Ge", "4e", 0, 0, 0.3843]], "relaxed_in": "r²SCAN", "starting_structure": "a calculated one from the Materials Project"}, "ground_state": {"method": "r²SCAN", "program": "dft", "energy_above_hull_meV_per_atom": 0, "magnetic_order": "antiferromagnetic"}, "notes_on_the_results": {"notes": ["In r²SCAN the crystal has no gap, so any laser would be in resonance.", "A separate calculation of its harmonic spectrum, by frozen waves, found no imaginary mode at its own wavevectors.", "The remaining notes are on the crystal's structure and ground state.", "In its magnetic order, a distortion shifts atoms by up to 0.03 Å, which is averaged out in the structure that is given."]}, "run_times": {"this_property": ["r²SCAN finite-difference Γ-point phonons with their ground state (20 atoms, 288 k-points, spin-polarised): 29 min on 16 vCPUs (AMD EPYC)."]}}